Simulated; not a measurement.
{"formula": "Mn3GaC2", "space_group": "P6_3/mmc", "property": "relaxed structure and formation energy", "method": {"name": "r²SCAN", "program": "dft", "known_error": "On magnetic metals in our tests, it missed measured formation enthalpies by 0.08 eV per atom and volumes by 2% on average. Its competing phases and elements may have used any of our builds. Put on one zero, their energies agreed within 0.13 meV per atom in nine of ten, but about one magnetic run in fifty ended in another state."}, "notes": ["A learned potential took the relaxation's first steps, and DFT finished it. No distortion of lower symmetry was looked for, except any that an order of spins or orbitals brings, so the crystal may be unstable against one.", "The hull is built from a list of measured and predicted phases of these elements, in the same method. Most of those were relaxed by a learned potential and then loosely by DFT, which in a few left the potential's cell as it was.", "In our tests the cohesive energies of 22 transition metals missed by 0.4 eV per atom on average, and a compound carries its elements' errors in proportion.", "The states at the Fermi level are averaged over about 0.1 eV.", "A label such as Mn1 counts that element's sites, in the structure's order.", "Our list of phases has no other structure of this formula, so none was compared.", "r²SCAN can give a metal moments that are too large, or that the real one lacks, and can choose the wrong order."], "structure": {"cell": {"a": 2.925, "c": 16.991}, "sites": [["Mn", "2a", 0, 0, 0], ["Mn", "4f", "1/3", "2/3", 0.1279], ["Ga", "2b", 0, 0, 0.25], ["C", "4f", "1/3", "2/3", 0.5726]], "relaxed_in": "r²SCAN", "before_relaxation": {"source": "a calculated one from the Open Quantum Materials Database", "space_group": "P6_3/mmc", "cell": {"a": 2.886, "c": 17.09}, "sites": [["Mn", "2a", 0, 0, 0], ["Mn", "4f", "1/3", "2/3", 0.1293], ["Ga", "2b", 0, 0, 0.25], ["C", "4f", "1/3", "2/3", 0.5717]]}}, "values": {"formation_energy_eV_per_atom": -0.087, "energy_above_hull_meV_per_atom": 47, "cohesive_energy_eV_per_atom": 4.71, "band_gap_eV": 0.0, "states_at_fermi_level_per_eV_per_atom": 0.19, "unenhanced_sommerfeld_coefficient_mJ_per_K2_per_mol_of_atoms": 0.44, "density_g_per_cm3": 6.82, "volume_Å3_per_atom": 10.49, "magnetic_order": "antiferromagnetic", "kind_of_order_is_decided_in_this_method": true, "net_moment_μB_per_formula_unit": 0.0, "dimensions_of_bonding": 3, "is_polar": false, "nearest_neighbours_Å": {"Mn–C": 1.93, "Mn–Ga": 2.68}, "neighbours": {"Mn1": "6 C at 2.09 Å and 12 Mn (6 at 2.75 and 6 at 2.92 Å) [MnC₆ octahedron]", "Mn2": "3 C at 1.93 Å, 3 Ga at 2.68 Å and 9 Mn (3 at 2.75 and 6 at 2.92 Å)", "Ga": "6 Mn at 2.68 Å and 6 Ga at 2.92 Å [anticuboctahedron]", "C": "6 Mn (3 at 1.93 and 3 at 2.09 Å) [CMn₆ octahedron, angles 86 to 98°]"}, "lowest_mixture_of_other_formulas": [{"formula": "Mn2GaC", "space_group": "P6_3/mmc", "share_of_atoms": 0.667, "formation_energy_eV_per_atom": -0.173, "structure_is_by_analogy": true}, {"formula": "Mn2C", "space_group": "Pnnm", "share_of_atoms": 0.25, "formation_energy_eV_per_atom": -0.077, "structure_is_by_analogy": true}, {"formula": "C", "share_of_atoms": 0.083}], "energy_above_that_mixture_meV_per_atom": 47}, "notes_on_the_results": {"notes": ["Through its 6 C, Mn1 shares edges with 12 Mn, and corners with 6 Mn (Mn–C–Mn 173°). Through its 3 C, Mn2 shares edges with 3 Mn, and corners with 9 Mn (Mn–C–Mn 98 to 173°). That count leaves out Ga.", "The formation energy is relative to antiferromagnetic δ-Mn (lower in r²SCAN than its usual form), α-Ga and graphite.", "Against the structure on which the magnetic orders were first compared, the lowest one's relaxation shifts atoms by up to 0.04 Å.", "Its electrons could fill whole bands, but these overlap the next by at least 1.26 eV."]}, "run_times": {"relaxation_and_ground_state": ["The learned potential PET-OMat, first guess at the structure, which DFT may not use (12 atoms): 13 s on 4 vCPUs (AMD EPYC).", "r²SCAN single point, 18 runs (12 atoms): from 10 s (288 k-points, light settings) to 35 s (288 k-points, spin-polarised, light settings) on 4 vCPUs, summing to 6.0 min.", "r²SCAN single point, 8 runs (spin-polarised): from 7 s (12 atoms, 867 k-points) to 25 s (24 atoms, 144 k-points, light settings) on 16 vCPUs, summing to 1.8 min.", "r²SCAN relaxation, 5 runs (spin-polarised): from 11 s to 31 s (both of those: 12 atoms, 507 k-points, 6 steps) on 16 vCPUs, summing to 98 s.", "r²SCAN single point with band energies (12 atoms, 867 k-points, bands at 203 k-points, spin-polarised): 17 s on 16 vCPUs (AMD EPYC).", "Together these used 84 vCPU-minutes."]}}